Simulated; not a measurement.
{"formula": "Ba2Y2O5", "space_group": "P4/mmm", "property": "refractive index and optical absorption", "method": {"name": "r²SCAN by independent particles, moved to HSE06's gap, without excitons, local fields, phonons or spin–orbit coupling", "program": "dft", "known_error": "In our tests on 54 crystals with direct gaps over 1.2 eV, it missed the refractive index measured below the gap by 3% on average, while Abbe numbers were about a quarter too high, and absorption near the edge was often only half the measured."}, "notes": ["The onsets share the error of HSE06's gap. In our tests on 150 semiconductors to which it gave 1 to 4 eV, HSE06 missed the measured gap by 0.3 eV on average, and was up to about 1 eV too narrow in ionic ones.", "The remaining notes are on the crystal's structure and ground state.", "The gap in r²SCAN is typically 20 to 30% too narrow, by our tests."], "caution": "The crystal's structure or ground state is in some doubt; see the notes after the results.", "values": {"refractive_index_at_long_wavelengths": 1.93, "electronic_permittivity": 3.71, "refractive_index_at_589_nm": 1.97, "refractive_index_at_589_nm_by_polarisation": {"across c": 1.95, "along c": 2.0}, "birefringence_at_long_wavelengths": 0.042, "birefringence_at_589_nm": 0.051, "abbe_number": 33, "onset_of_direct_absorption_at_1_per_μm_eV": 4.47, "onset_above_band_gap_eV": 0.92, "onset_of_direct_absorption_at_10_per_μm_eV": 5.29, "direct_absorption_at_589_nm_per_μm": 0, "efficiency_of_an_ideal_solar_cell_0.5_μm_thick_by_direct_absorption_percent": 0.0}, "structure": {"cell": {"a": 4.388, "c": 8.414}, "sites": [["Ba", "1a", 0, 0, 0], ["Ba", "1b", 0, 0, 0.5], ["Y", "2h", 0.5, 0.5, 0.2504], ["O", "1c", 0.5, 0.5, 0], ["O", "4i", 0, 0.5, 0.2917]], "relaxed_in": "r²SCAN", "starting_structure": "a calculated one from the Open Quantum Materials Database"}, "ground_state": {"method": "r²SCAN", "program": "dft", "energy_above_hull_meV_per_atom": 103, "magnetic_order": "none"}, "notes_on_the_results": {"notes": ["Every transition is moved up by 1.00 eV, which makes the least direct gap 3.54 eV, as in HSE06. That is also its band gap.", "The transition across r²SCAN's least direct gap, at M, is forbidden or nearly so: its Kane energy 2|p|²/m is under 0.01 eV. The first transition at that point whose mean Kane energy is 1 eV or more lies 2.49 eV higher.", "Direct absorption that is under 1 per μm, but can still matter in a thick piece, begins at the least direct gap of 3.54 eV.", "Some polarisation reaches 1 per μm at 4.42 eV, and at 4.72 eV all of them do, a spread of 0.30 eV. By axis, it is first reached at 4.42 eV across c and 4.72 eV along c.", "Up to 11 eV, the mean ε₂, smoothed, has peaks of 6.1 at 7.1 eV and 5.1 at 8.8 eV.", "The remaining notes are on the crystal's structure and ground state.", "Another structure of this formula, one built by analogy in space group Pbam, lies 52 meV per atom below the crystal."]}, "run_times": {"this_property": ["HSE06 single point with band energies (9 atoms, 64 k-points, bands at 1 k-point): 14 s on 16 vCPUs (AMD EPYC).", "r²SCAN single point with independent-particle optics, 2 runs (9 atoms, 100 k-points): 8 s (1 k-point for the optics, 37 empty bands) and 1.9 min (53 empty bands) on 4 vCPUs (AMD EPYC).", "Together these used 12 vCPU-minutes."]}}